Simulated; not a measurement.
{"formula": "Rb2CuVS4", "space_group": "Fddd", "property": "relaxed structure and ground state", "method": {"name": "r²SCAN", "program": "dft", "in_general": "The crystal is relaxed with density functional theory in a plane-wave PAW code, using r²SCAN, a meta-GGA functional, with spin. DFT starts from a learned potential's guess (PET-MAD or PET-OMat) where that lies near the starting structure, and from the starting structure too where the guess goes far. A few collinear magnetic orders are tried wherever a moment survives, and the relaxation keeps the starting symmetry unless such an order lowers it. All this is at 0 K, for perfectly ordered crystals, without zero-point energy, spin–orbit coupling, a Hubbard U or long-range dispersion forces."}, "values": {"volume_Å3_per_atom": 26.89, "density_g_per_cm3": 3.19, "formation_energy_eV_per_atom": -1.217, "cohesive_energy_eV_per_atom": 3.95, "band_gap_eV": 1.45, "least_direct_gap_eV": 1.73, "magnetic_order": "none"}, "structure": {"origin_choice": 2, "cell": {"a": 5.425, "b": 13.437, "c": 23.604}, "sites": [["Rb", "16g", 0.125, 0.125, 0.4469], ["Cu", "8a", 0.125, 0.125, 0.125], ["V", "8b", 0.125, 0.125, 0.625], ["S", "32h", 0.1067, 0.2816, 0.9276]], "relaxed_in": "r²SCAN", "starting_structure": "a measured one from the Crystallography Open Database", "before_relaxation": {"space_group": "Fddd", "origin_choice": 2, "cell": {"a": 5.448, "b": 13.31, "c": 23.431}, "sites": [["Rb", "16g", 0.125, 0.125, 0.4469], ["Cu", "8a", 0.125, 0.125, 0.125], ["V", "8b", 0.125, 0.125, 0.625], ["S", "32h", 0.105, 0.2802, 0.9284]]}}, "measured": ["Measured at 293 K: a = 5.448 Å, b = 13.310 Å and c = 23.431 Å (Rumpf et al., European Journal of Solid State and Inorganic Chemistry 34, 1187, 1997; COD 4030899). The relaxed volume is 1.3% larger. In the measured cell, the relaxed fractional coordinates put every atom within 0.03 Å of its measured place."], "notes_on_the_results": {"notes": ["Relaxed Rb₂CuVS₄: space group Fddd, 16 atoms in the primitive cell, 26.89 Å³ per atom, 3.19 g/cm³", "Neighbours: Rb has 8 S at 3.39 to 3.62 Å. Cu has 4 S at 2.29 Å and 2 V at 2.71 Å [CuS₄ tetrahedron, angles 101 to 114°]. V has 4 S at 2.17 Å and 2 Cu at 2.71 Å [VS₄ tetrahedron]. S has 1 V at 2.17 Å, 1 Cu at 2.29 Å (V–S–Cu 75°) and 4 Rb at 3.39 to 3.62 Å.", "Formation energy: −1.217 eV per atom, from bcc Rb (space group Im-3m), fcc Cu (space group Fm-3m), bcc V (space group Im-3m) and orthorhombic S₈ (space group Fddd).", "Magnetism: no moments survive from a start with parallel spins.", "Band gap (r²SCAN): 1.45 eV, indirect, from a point near k = (0.49, 0, 0) to Γ. The least direct gap is 1.73 eV, at a point near k = (0.44, 0, 0). Here k is in the reciprocal axes of the conventional cell."]}, "run_times": {"this_calculation": ["r²SCAN single point (16 atoms, 20 k-points, spin-polarised): 13 s on 4 vCPUs (AMD EPYC).", "r²SCAN single point (16 atoms, 160 k-points): 7 s on 16 vCPUs (AMD EPYC).", "r²SCAN relaxation (16 atoms, 20 k-points, 5 steps): 12 s on 4 vCPUs (AMD EPYC).", "r²SCAN single point with band energies (16 atoms, 20 k-points, bands at 65 k-points): 12 s on 16 vCPUs (AMD EPYC).", "r²SCAN single point with band energies, 2 runs (16 atoms, 20 k-points): 15 s (bands at 21 k-points) and 18 s (bands at 22 k-points) on 4 vCPUs (AMD EPYC).", "Together these used 8.9 vCPU-minutes."]}}